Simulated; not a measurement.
{"formula": "AuIn2", "space_group": "Fm-3m", "property": "relaxed structure and ground state", "method": {"name": "vdW-DF3-opt2", "program": "VASP 6.6.1", "in_general": "The crystal is relaxed with density functional theory in VASP, a plane-wave PAW code, using vdW-DF3-opt2, a nonlocal van der Waals functional, with spin. DFT starts from a learned potential's guess (PET-MAD or PET-OMat) where that lies near the starting structure, and from the starting structure too where the guess goes far. A few collinear magnetic orders are tried wherever a moment survives, and the relaxation keeps the starting symmetry unless such an order lowers it. All this is at 0 K, for perfectly ordered crystals, without zero-point energy, spin–orbit coupling or a Hubbard U. VASP gives the energies, forces and stresses, and our own optimiser moves the atoms and the cell, with the stress corrected for the finite cutoff."}, "structure": {"cell": {"a": 6.626}, "sites": [["Au", "4a", 0, 0, 0], ["In", "8c", 0.25, 0.25, 0.25]], "relaxed_in": "vdW-DF3-opt2", "starting_structure": "a measured one from the Crystallography Open Database", "before_relaxation": {"space_group": "Fm-3m", "cell": {"a": 6.502}, "sites": [["Au", "4a", 0, 0, 0], ["In", "8c", 0.25, 0.25, 0.25]]}}, "values": {"volume_Å3_per_atom": 24.24, "density_g_per_cm3": 9.74, "formation_energy_eV_per_atom": -0.225, "band_gap_eV": 0.0, "magnetic_order": "none"}, "measured": ["Measured at an unlisted temperature: a = 6.502 Å (Wyckoff, Crystal Structures, volume 1, 1963; COD 9009001). The relaxed volume is 5.8% larger."], "notes_on_the_results": {"notes": ["Relaxed AuIn₂: space group Fm-3m, 3 atoms in the primitive cell, 24.24 Å³ per atom, 9.74 g/cm³", "Neighbours: Au has 8 In at 2.87 Å [cube]. In has 4 Au at 2.87 Å and 6 In at 3.31 Å.", "Formation energy: −0.225 eV per atom, from fcc Au (space group Fm-3m) and tetragonal In (space group I4/mmm).", "Magnetism: no moments. No lower state came from starting with parallel spins.", "Band gap (vdW-DF3-opt2): none, so it is a metal. The density of states at the Fermi level, averaged over about 0.1 eV, is 0.34 per eV per atom."]}, "run_times": {"this_calculation": ["VASP, vdW-DF3-opt2 single point, 3 runs (3 atoms, light settings): from 16 s (7×7×7 k-mesh) to 39 s (7×7×7 k-mesh, spin-polarised) on 16 vCPUs, summing to 73 s.", "The learned potential PET-OMat, finite-difference Hessian to precondition DFT's relaxation, 2 runs (3 atoms): 9 to 12 s each on 4 vCPUs (Intel Xeon).", "VASP, vdW-DF3-opt2 relaxation, 2 runs (3 atoms, 3 steps): 54 s (7×7×7 k-mesh) and 1.8 min (12×12×12 k-mesh) on 16 vCPUs (Intel Xeon).", "VASP, vdW-DF3-opt2 single point with band energies (3 atoms, 9×9×9 k-mesh, bands at 68 k-points): 52 s on 16 vCPUs (Intel Xeon).", "Together these used 78 vCPU-minutes."]}}